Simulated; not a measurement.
{"material": "Nb₃Se₄ on ZnO(10-10)", "family": "contacts to zinc oxide and gallium oxide", "design": {"semiconductor": "ZnO", "face": "(10-10)", "contact": "Nb3Se4"}, "name": "Nb₃Se₄ on ZnO(10-10)", "semiconductor": "ZnO", "semiconductor_face": "(10-10)", "contact": "Nb3Se4", "contact_structure": "relaxed from COD 1528080", "contact_space_group": "P6_3/m", "spin": "none, so any magnetic order is left out", "terminating_element": null, "segregated_element": null, "method": "Periodic cells of alternating semiconductor and contact, each with two interfaces and its own orientation of the contact, which takes the strain. The learned potential PET-MAD chose each cell's endings and arrangement. Our DFT code then relaxed all but the semiconductor's middle in r²SCAN (PAW, 480 eV). A barrier joins r²SCAN's Fermi level to the bulk's HSE06 band edges through the electrostatic potential in that middle, with spin–orbit coupling in the valence edge. It and the interface energy are means of the cell's two interfaces. The interface energy is against the bulk semiconductor and the strained contact, whose strain energy is the learned potential's, at the chemical potentials given, which are in the middle of any range that is left free, and against the pure element for any added atoms. That with no reservoir has each cell at the potentials that favour it least, of those that the two crystals allow. A relaxation has settled once its forces are under 0.12 eV/Å and the next step promises under 0.03 eV, or once they are under 0.35 eV/Å and two steps have gained under 0.03 eV.", "check_against_measurements": {"summary": "This method failed its comparison with measurements on such contacts. Against published electron barriers of 28 contacts on ZnO and β-Ga₂O₃, it was 0.57 eV off (root mean square), and 0.28 eV too low on average. The difference between two contacts was 0.75 eV off, which is worse than the 0.25 eV of predicting none, as it makes barriers vary with the metal far more than measured ones do. Compounds and interface energies are unchecked. That comparison came before the search was made to favour stoichiometric faces, and a rerun of most of its cases was still worse than predicting none. The calculated gaps of ZnO and β-Ga₂O₃ are only 2.50 and 4.19 eV, against a measured 3.35 (as quoted in Allen's thesis, University of Canterbury, 2008) and 4.88 (as quoted by Mock et al., Physical Review B 96, 245205, 2017), so hole barriers are probably too low. So these values are this method's, and aren't known to be a real contact's.", "properties": {}}, "notes": ["with one cell, the barrier is that of the arrangement found, and another search could give a different one", "every interface is clean and at 0 K; the search lets the outer 3 to 4 Å of each crystal mix, which for a reactive metal can take up most or all of the contact, as that may be only 11 Å thick", "the search is short and can miss the lowest arrangement, and the barriers have no image lowering or band bending", "the k-mesh is shifted to leave out the zone's centre, so states at a band's very edge aren't sampled; a negative barrier means that the Fermi level lies in the band, and its size is rough", "VASP supplied the band edges' small steps from the k-mesh to the true extrema, and the spin–orbit shift", "in choosing the cells, any more or less O than a stoichiometric face has was priced at whichever end of the semiconductor's range of chemical potentials favours it least"], "caution": "Some of these results are doubtful; see the notes after them.", "electron_barrier_eV": 0.31, "hole_barrier_eV": 2.19, "hse06_band_gap_eV": 2.5, "interface_energy_J_per_m2": 0.86, "interface_energy_with_no_reservoir_J_per_m2": 1.21, "values_are": "means over the cells", "cells_without_a_result": 0, "barrier_standard_error_eV": 0.27, "barrier_standard_error_is": "from the 0.27 eV by which such a contact's cells usually scatter", "chemical_potentials_against_the_elements_eV": {"Zn": -1.64, "O": -1.64, "Nb": -1.2, "Se": -0.9}, "cells": [{"contact_face": "(10-10)", "contact_strains_percent": [3.2, -6.8], "area_angstrom2": 67.7, "formula": "Nb26O64Se38Zn64", "electron_barrier_eV": 0.31, "hole_barrier_eV": 2.19, "interface_energy_J_per_m2": 0.86, "rough_electron_barriers_at_the_semiconductors_upper_and_lower_faces_from_the_field_in_its_middle_eV": [0.05, 0.58], "k_mesh": [4, 4, 1], "largest_force_eV_per_angstrom": 0.075, "relaxation_settled": true, "thickest_mixed_layer_angstrom": 0.0, "contact_atoms": 64, "contact_atoms_over_3.6_angstrom_from_the_semiconductors": 48, "structure_from_the_learned_potential": {"lattice_angstrom": [[6.478, 0.0, 0.0], [0.0, 10.451, 0.0], [0.686, -3.634, 43.209]], "species": ["Nb", "Nb", "Nb", "Nb", "Nb", "Nb", "Nb", "Nb", "Se", "Se", "Se", "Se", "Se", "Se", "O", "O", "Zn", "Zn", "Zn", "Zn", "O", "O", "Zn", "Zn", "O", "O", "O", "O", "Zn", "Zn", "O", "O", "Zn", "Zn", "Zn", "Zn", "O", "O", "Zn", "Zn", "O", "O", "O", "O", "Zn", "Zn", "Zn", "O", "Zn", "O", "Zn", "O", "Zn", "O", "Zn", "O", "Zn", "O", "Zn", "O", "Zn", "O", "Zn", "O", "Zn", "O", "Zn", "O", "Zn", "O", "Zn", "O", "Zn", "O", "Zn", "O", "Zn", "O", "Zn", "O", "Zn", "O", "Zn", "O", "Zn", "O", "Zn", "O", "Zn", "O", "Zn", "O", "Zn", "O", "Zn", "O", "Zn", "O", "Zn", "O", "Zn", "O", "Zn", "O", "Zn", "O", "Zn", "O", "Zn", "O", "Zn", "Zn", "Zn", "Zn", "O", "O", "O", "O", "O", "O", "Zn", "Zn", "O", "O", "Zn", "Zn", "Zn", "Zn", "Zn", "O", "O", "Zn", "O", "O", "O", "O", "Zn", "Zn", "O", "O", "Zn", "Zn", "Nb", "Nb", "Se", "Se", "Se", "Se", "Se", "Se", "Nb", "Nb", "Se", "Se", "Se", "Se", "Nb", "Nb", "Se", "Se", "Se", "Se", "Se", "Se", "Nb", "Nb", "Nb", "Nb", "Nb", "Nb", "Nb", "Nb", "Se", "Se", "Se", "Se", "Se", "Se", "Nb", "Nb", "Se", "Se", "Se", "Se", "Nb", "Nb", "Se", "Se", "Se", "Se", "Se", "Se"], "cartesian_positions_angstrom": [[5.796, 7.191, -15.024], [2.558, 7.19, -15.024], [4.172, 1.252, -14.328], [0.933, 1.252, -14.328], [5.765, 3.623, -14.2], [2.526, 3.623, -14.2], [4.276, 8.237, -12.866], [1.038, 8.237, -12.866], [5.847, 6.197, -12.616], [2.608, 6.196, -12.616], [5.827, 10.376, -12.586], [2.588, 10.376, -12.586], [4.137, 2.924, -12.412], [0.898, 2.924, -12.412], [4.629, 8.437, -10.588], [1.39, 8.437, -10.588], [4.915, 10.405, -10.219], [1.677, 10.405, -10.219], [1.642, 5.13, -9.99], [4.881, 5.13, -9.989], [1.75, 3.281, -9.846], [4.989, 3.281, -9.846], [6.291, 7.878, -9.532], [3.052, 7.878, -9.532], [3.311, 0.564, -9.331], [0.072, 0.564, -9.331], [0.026, 5.934, -9.314], [3.265, 5.934, -9.314], [0.126, 2.557, -9.193], [3.365, 2.557, -9.193], [6.41, 8.449, -7.622], [3.172, 8.449, -7.622], [3.258, 10.418, -7.43], [0.019, 10.418, -7.43], [0.002, 5.205, -7.412], [3.241, 5.205, -7.412], [0.046, 3.246, -7.312], [3.285, 3.246, -7.312], [1.561, 7.851, -6.612], [4.8, 7.851, -6.612], [1.638, 0.603, -6.532], [4.877, 0.603, -6.532], [4.86, 5.879, -6.539], [1.621, 5.879, -6.539], [1.666, 2.595, -6.462], [4.904, 2.595, -6.462], [4.859, -0.013, -4.647], [4.852, 8.459, -4.724], [4.858, 5.241, -4.661], [4.861, 3.266, -4.619], [1.62, -0.013, -4.647], [1.613, 8.459, -4.724], [1.619, 5.241, -4.661], [1.622, 3.266, -4.619], [3.239, 7.846, -3.74], [3.239, 5.866, -3.74], [3.239, 2.62, -3.74], [3.239, 0.64, -3.74], [6.478, 7.846, -3.74], [6.478, 5.866, -3.74], [6.478, 2.62, -3.74], [6.478, 0.64, -3.74], [6.478, 0.008, -1.87], [6.478, 8.479, -1.87], [6.478, 5.233, -1.87], [6.478, 3.253, -1.87], [3.239, 0.008, -1.87], [3.239, 8.479, -1.87], [3.239, 5.233, -1.87], [3.239, 3.253, -1.87], [4.858, 7.846, -0.935], [4.858, 5.866, -0.935], [4.858, 2.62, -0.935], [4.858, 0.64, -0.935], [1.619, 7.846, -0.935], [1.619, 5.866, -0.935], [1.619, 2.62, -0.935], [1.619, 0.64, -0.935], [1.619, 0.008, 0.935], [1.619, 8.479, 0.935], [1.619, 5.233, 0.935], [1.619, 3.253, 0.935], [4.858, 0.008, 0.935], [4.858, 8.479, 0.935], [4.858, 5.233, 0.935], [4.858, 3.253, 0.935], [6.478, 7.846, 1.87], [6.478, 5.866, 1.87], [6.478, 2.62, 1.87], [6.478, 0.64, 1.87], [3.239, 7.846, 1.87], [3.239, 5.866, 1.87], [3.239, 2.62, 1.87], [3.239, 0.64, 1.87], [3.239, 0.008, 3.74], [3.239, 8.479, 3.74], [3.239, 5.233, 3.74], [3.239, 3.253, 3.74], [6.478, 0.008, 3.74], [6.478, 8.479, 3.74], [6.478, 5.233, 3.74], [6.478, 3.253, 3.74], [1.62, 7.853, 4.71], [1.619, 5.873, 4.694], [1.619, 2.621, 4.638], [1.619, 0.643, 4.622], [4.857, 7.853, 4.71], [4.858, 5.873, 4.694], [4.858, 2.621, 4.638], [4.858, 0.643, 4.622], [4.86, 10.339, 6.419], [1.618, 10.339, 6.419], [1.617, 5.28, 6.55], [4.86, 5.281, 6.55], [1.621, 3.3, 6.495], [4.859, 3.3, 6.495], [1.623, 8.38, 6.661], [4.856, 8.379, 6.661], [6.478, 0.611, 7.238], [3.239, 0.602, 7.239], [3.24, 2.566, 7.314], [0.001, 2.578, 7.322], [3.239, 5.857, 7.577], [0.0, 5.843, 7.589], [0.001, 7.841, 7.709], [3.239, 7.854, 7.732], [-0.0, 0.069, 9.074], [3.238, 0.081, 9.082], [3.242, 4.936, 9.236], [3.244, 2.993, 9.236], [0.005, 3.016, 9.243], [0.002, 4.966, 9.282], [6.479, 8.516, 9.572], [3.239, 8.532, 9.612], [4.859, 0.462, 10.041], [1.617, 0.462, 10.042], [1.618, 2.367, 10.228], [4.873, 2.367, 10.232], [4.84, 5.18, 10.41], [1.64, 5.177, 10.411], [4.876, 8.913, 10.692], [1.605, 8.914, 10.694], [4.728, 4.805, 12.231], [1.75, 4.806, 12.233], [3.238, 2.759, 12.436], [6.476, 2.926, 12.477], [3.235, 6.933, 12.629], [6.476, 6.677, 12.658], [5.275, 9.628, 13.064], [1.203, 9.631, 13.067], [4.899, 7.372, 14.706], [1.567, 7.371, 14.708], [4.839, 4.801, 15.156], [1.63, 4.8, 15.157], [6.471, 8.669, 16.262], [3.233, 8.694, 16.181], [6.472, 6.078, 16.662], [3.234, 6.112, 16.654], [6.47, 3.696, 18.2], [3.232, 3.705, 18.199], [4.852, 6.767, 18.682], [1.617, 6.767, 18.682], [4.852, 0.415, 18.75], [1.613, 0.415, 18.75], [6.469, 8.894, 19.074], [3.231, 8.895, 19.058], [4.851, 2.99, 20.054], [1.615, 2.99, 20.054], [6.47, 5.298, 20.274], [3.232, 5.299, 20.274], [4.849, 9.86, 21.169], [1.614, 9.86, 21.169], [6.472, 7.894, 21.502], [3.233, 7.893, 21.488], [6.473, 1.525, 21.629], [3.234, 1.526, 21.629], [4.851, 4.593, 22.136], [1.612, 4.593, 22.136], [4.851, 2.18, 23.683], [1.612, 2.18, 23.683], [4.851, 10.024, 23.983], [1.613, 10.024, 23.983], [6.471, 3.416, 25.242], [3.232, 3.417, 25.242], [6.471, 0.801, 25.544], [3.232, 0.802, 25.545], [6.473, 8.792, 26.993], [3.234, 8.792, 26.993], [4.85, 1.505, 27.574], [1.611, 1.505, 27.574], [4.866, 5.48, 27.831], [1.627, 5.48, 27.831]]}, "structure_relaxed_in_r2scan": {"lattice_angstrom": [[6.478, 0.0, 0.0], [0.0, 10.451, 0.0], [0.677, -3.661, 43.226]], "species": ["Nb", "Nb", "Nb", "Nb", "Nb", "Nb", "Nb", "Nb", "Se", "Se", "Se", "Se", "Se", "Se", "O", "O", "Zn", "Zn", "Zn", "Zn", "O", "O", "Zn", "Zn", "O", "O", "O", "O", "Zn", "Zn", "O", "O", "Zn", "Zn", "Zn", "Zn", "O", "O", "Zn", "Zn", "O", "O", "O", "O", "Zn", "Zn", "Zn", "O", "Zn", "O", "Zn", "O", "Zn", "O", "Zn", "O", "Zn", "O", "Zn", "O", "Zn", "O", "Zn", "O", "Zn", "O", "Zn", "O", "Zn", "O", "Zn", "O", "Zn", "O", "Zn", "O", "Zn", "O", "Zn", "O", "Zn", "O", "Zn", "O", "Zn", "O", "Zn", "O", "Zn", "O", "Zn", "O", "Zn", "O", "Zn", "O", "Zn", "O", "Zn", "O", "Zn", "O", "Zn", "O", "Zn", "O", "Zn", "O", "Zn", "O", "Zn", "Zn", "Zn", "Zn", "O", "O", "O", "O", "O", "O", "Zn", "Zn", "O", "O", "Zn", "Zn", "Zn", "Zn", "Zn", "O", "O", "Zn", "O", "O", "O", "O", "Zn", "Zn", "O", "O", "Zn", "Zn", "Nb", "Nb", "Se", "Se", "Se", "Se", "Se", "Se", "Nb", "Nb", "Se", "Se", "Se", "Se", "Nb", "Nb", "Se", "Se", "Se", "Se", "Se", "Se", "Nb", "Nb", "Nb", "Nb", "Nb", "Nb", "Nb", "Nb", "Se", "Se", "Se", "Se", "Se", "Se", "Nb", "Nb", "Se", "Se", "Se", "Se", "Nb", "Nb", "Se", "Se", "Se", "Se", "Se", "Se"], "cartesian_positions_angstrom": [[5.804, 7.179, -15.039], [2.565, 7.179, -15.039], [4.185, 1.23, -14.325], [0.946, 1.23, -14.325], [5.787, 3.64, -14.177], [2.548, 3.64, -14.177], [4.28, 8.242, -12.882], [1.041, 8.242, -12.882], [5.853, 6.176, -12.613], [2.614, 6.176, -12.613], [5.844, 10.366, -12.578], [2.606, 10.365, -12.578], [4.151, 2.824, -12.379], [0.912, 2.824, -12.379], [4.622, 8.462, -10.585], [1.384, 8.462, -10.585], [4.912, 10.426, -10.227], [1.673, 10.426, -10.227], [1.641, 5.193, -10.039], [4.879, 5.193, -10.039], [1.737, 3.356, -9.802], [4.975, 3.356, -9.802], [6.283, 7.911, -9.533], [3.044, 7.911, -9.533], [3.307, 0.595, -9.33], [0.068, 0.595, -9.33], [0.025, 5.973, -9.316], [3.264, 5.973, -9.316], [0.113, 2.597, -9.202], [3.352, 2.597, -9.202], [6.407, 8.476, -7.608], [3.168, 8.476, -7.608], [3.254, 10.444, -7.439], [0.016, 10.444, -7.439], [-0.002, 5.213, -7.445], [3.237, 5.213, -7.445], [0.04, 3.259, -7.292], [3.279, 3.259, -7.292], [1.557, 7.857, -6.621], [4.796, 7.857, -6.621], [1.634, 0.616, -6.524], [4.873, 0.616, -6.524], [4.857, 5.889, -6.543], [1.618, 5.889, -6.543], [1.659, 2.61, -6.464], [4.898, 2.61, -6.464], [4.859, -0.012, -4.656], [4.851, 8.46, -4.717], [4.858, 5.243, -4.679], [4.861, 3.27, -4.605], [1.62, -0.012, -4.656], [1.612, 8.46, -4.717], [1.619, 5.243, -4.679], [1.622, 3.27, -4.605], [3.239, 7.846, -3.74], [3.239, 5.866, -3.74], [3.239, 2.62, -3.74], [3.239, 0.64, -3.74], [6.478, 7.846, -3.74], [6.478, 5.866, -3.74], [6.478, 2.62, -3.74], [6.478, 0.64, -3.74], [6.478, 0.008, -1.87], [6.478, 8.479, -1.87], [6.478, 5.233, -1.87], [6.478, 3.253, -1.87], [3.239, 0.008, -1.87], [3.239, 8.479, -1.87], [3.239, 5.233, -1.87], [3.239, 3.253, -1.87], [4.858, 7.846, -0.935], [4.858, 5.866, -0.935], [4.858, 2.62, -0.935], [4.858, 0.64, -0.935], [1.619, 7.846, -0.935], [1.619, 5.866, -0.935], [1.619, 2.62, -0.935], [1.619, 0.64, -0.935], [1.619, 0.008, 0.935], [1.619, 8.479, 0.935], [1.619, 5.233, 0.935], [1.619, 3.253, 0.935], [4.858, 0.008, 0.935], [4.858, 8.479, 0.935], [4.858, 5.233, 0.935], [4.858, 3.253, 0.935], [6.478, 7.846, 1.87], [6.478, 5.866, 1.87], [6.478, 2.62, 1.87], [6.478, 0.64, 1.87], [3.239, 7.846, 1.87], [3.239, 5.866, 1.87], [3.239, 2.62, 1.87], [3.239, 0.64, 1.87], [3.239, 0.008, 3.74], [3.239, 8.479, 3.74], [3.239, 5.233, 3.74], [3.239, 3.253, 3.74], [6.478, 0.008, 3.74], [6.478, 8.479, 3.74], [6.478, 5.233, 3.74], [6.478, 3.253, 3.74], [1.62, 7.849, 4.72], [1.619, 5.872, 4.69], [1.618, 2.618, 4.646], [1.619, 0.641, 4.615], [4.857, 7.849, 4.72], [4.859, 5.872, 4.69], [4.86, 2.618, 4.646], [4.858, 0.641, 4.615], [4.861, 10.333, 6.424], [1.616, 10.333, 6.423], [1.616, 5.283, 6.562], [4.86, 5.283, 6.562], [1.615, 3.305, 6.486], [4.862, 3.305, 6.486], [1.621, 8.373, 6.658], [4.856, 8.373, 6.658], [6.477, 0.618, 7.218], [3.239, 0.599, 7.22], [3.239, 2.564, 7.307], [-0.0, 2.584, 7.343], [3.238, 5.859, 7.577], [-0.0, 5.839, 7.597], [-0.0, 7.836, 7.732], [3.238, 7.854, 7.756], [-0.0, 0.103, 9.073], [3.238, 0.116, 9.088], [3.238, 4.921, 9.246], [3.239, 2.979, 9.202], [-0.0, 2.999, 9.252], [-0.002, 4.953, 9.306], [6.477, 8.554, 9.561], [3.238, 8.567, 9.603], [4.863, 0.488, 10.029], [1.614, 0.488, 10.029], [1.617, 2.392, 10.278], [4.86, 2.392, 10.279], [4.836, 5.159, 10.41], [1.638, 5.158, 10.41], [4.878, 8.961, 10.715], [1.598, 8.961, 10.715], [4.689, 4.805, 12.242], [1.784, 4.805, 12.242], [3.236, 2.7, 12.37], [6.475, 2.971, 12.581], [3.236, 6.986, 12.605], [6.475, 6.714, 12.6], [5.264, 9.701, 13.077], [1.205, 9.7, 13.077], [4.902, 7.373, 14.628], [1.57, 7.373, 14.628], [4.823, 4.82, 15.102], [1.648, 4.82, 15.103], [6.475, 8.633, 16.239], [3.236, 8.67, 16.165], [6.474, 6.069, 16.654], [3.236, 6.117, 16.667], [6.474, 3.75, 18.182], [3.236, 3.763, 18.18], [4.858, 6.789, 18.667], [1.613, 6.789, 18.667], [4.854, 0.457, 18.759], [1.616, 0.457, 18.759], [6.474, 8.931, 19.064], [3.235, 8.932, 19.05], [4.852, 3.035, 20.044], [1.619, 3.035, 20.044], [6.474, 5.313, 20.277], [3.236, 5.316, 20.276], [4.854, 9.893, 21.157], [1.618, 9.893, 21.157], [6.475, 7.921, 21.462], [3.236, 7.92, 21.451], [6.474, 1.568, 21.63], [3.236, 1.568, 21.631], [4.855, 4.599, 22.137], [1.616, 4.599, 22.137], [4.855, 2.213, 23.703], [1.616, 2.213, 23.703], [4.856, 10.061, 23.95], [1.618, 10.061, 23.95], [6.473, 3.418, 25.299], [3.234, 3.419, 25.298], [6.477, 0.815, 25.526], [3.238, 0.816, 25.526], [6.48, 8.828, 27.03], [3.241, 8.828, 27.03], [4.855, 1.47, 27.585], [1.616, 1.47, 27.585], [4.865, 5.471, 27.875], [1.627, 5.471, 27.875]]}}], "notes_on_the_results": {"notes": ["at electron barriers under 0.37 eV the Fermi level is inside r²SCAN's own conduction band, whose electrons may hold the barrier up", "the search could add or remove atoms at the chemical potentials given, as if from a reservoir, and the interface energy includes what that gained; had the two crystals been their only source, with pure elements left over, the same cells would give 1.21 J/m², or less if those elements reacted in turn"]}, "run_times": ["structure search with the learned potential PET-MAD (192 atoms): 721 s on 16 vCPUs (AMD EPYC).", "r²SCAN relaxation in our DFT code (192 atoms): 391 s on 16 vCPUs (Intel Xeon).", "r²SCAN single point in our DFT code (192 atoms): 675 s on 60 vCPUs (Intel Xeon)."]}